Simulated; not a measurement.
{"title": "In (adatom) + Ga (top layer) → In (top layer) + Ga (adatom), on GaAs(110), with its path", "sort": "an adatom's exchange into the top layer", "process": "epitaxy on GaAs from the vapour, or its doping, pretreatment or contamination", "equation": "In (adatom) + Ga (top layer) → In (top layer) + Ga (adatom)", "surface": "GaAs(110): unreconstructed, and the face of cleavage rather than the usual one of growth. It is clean. Before the step it holds one adatom, in the lowest place that was found outside the top layer. The displaced atom ends wherever the lowest path that was found leaves it, which needn't be its own lowest place.", "series": [{"series": "an adatom's exchange into the top layer, as the dopant changes (its sublattice: cation sites; crystal: GaAs; face: (110); cover: none)", "what_changes": "the dopant", "here": "In"}, {"series": "an adatom's exchange into the top layer, as the crystal changes (dopant: In; its sublattice: cation sites; face: (110); cover: none)", "what_changes": "the crystal", "here": "GaAs"}], "method": {"slab": "The slab has 5 atomic layers, and was built at the bulk's r²SCAN+rVV10 lattice constants. Its lowest layer is held, as is the underside's ending of H. The top's reconstruction and cover were chosen, and weren't tested against others. For this record DFT relaxed all but the 24 held atoms of the slab's 73 (Ga₃₀InAs₃₀H₁₂), in a periodic cell of 11.98 by 11.30 Å at 90° (1.35 nm²) that is 25 Å high.", "dft": "Plane-wave PAW DFT in our DFT code, with a cutoff of 510 eV (around which the plane waves fade out), a 2×2 mesh of k-points shifted from Γ by 0.5 and 0.5 of a step, Gaussian smearing of 0.02 eV and a dipole correction. Structures were converged on r²SCAN+rVV10's own forces, to 0.03 eV/Å unless a doubt says otherwise, by our optimiser, in which a learned potential only chooses the next point. Each energy is then a single point with a search for lower electronic states, magnetic ones included. The values in HSE06-D3(BJ), rev-vdW-DF2 and RPBE are such single points on r²SCAN+rVV10's structures, and not those methods' own minima or saddles. RPBE has no dispersion term, so can put a state that dispersion binds, as it does a large adsorbed molecule, far too high.", "search": "Paths were searched with the potential PET-MAD (PET-MAD-S 1.6, learned from r²SCAN without spin), with D3(BJ) added. It relaxed 30 chains of images to 6 given ends, and found 24 paths, repeats included. 5 of the lowest paths were then tried in DFT. The record gives one that runs downhill from the gas if there is one, and otherwise the lowest, preferring those without side reactions. Each saddle has a negative curvature in DFT, and was followed down on both sides. A lower path, or another reaction altogether, may exist. For the product, DFT also began from a like step's form, with this step's elements put in and relaxed on a learned potential.", "zero_point_terms": "They are harmonic, from the vibrations of 7 atoms at and around the reacting bonds, with all the others held. Each is for r²SCAN+rVV10's own states, and needn't suit a method whose value is between others.", "warnings": "The optimiser's points go through the program's interface for dynamics, which can warn of a trajectory's energy whenever the search jumps to an unrelated structure. A real change of electronic state at a given structure shows against its single point, and is then listed as a doubt."}, "known_errors": ["This sort of step hasn't been checked against measurements. Where 17 of our saddles' energies from the gas were set against experiments, mostly for small molecules on silicon and metals, r²SCAN+rVV10 was off by 0.38 eV on average (70% of their mean size), and too low in 16. On the same structures the error was 0.30 eV (55%) in rev-vdW-DF2, 0.28 eV (51%) in RPBE.", "In 94 random steps of this kind, a second search with two to four times the tries found a path more than 0.1 eV lower, or one with no barrier, in 6, where barriers averaged 1.0 eV. Six slower ones hadn't ended, and neither search can find a mechanism that wasn't among its routes.", "On our structures, mostly of non-metals, VASP's single points repeated 133 of r²SCAN+rVV10's barriers to 0.008 eV on average (1% of their mean size), and 159 reaction energies to 0.012 eV (1%). A finer k-mesh moved such values by under 0.01 eV on average (under 1%), and by 0.17 eV at most.", "Energies are electronic ones, extrapolated to no smearing, with no zero-point, thermal or entropy terms and no spin–orbit coupling. They hold for this slab and coverage, and the slab's size wasn't varied for this case."], "doubts": ["Some of these results are doubtful; see the notes after them."], "reacting_bonds": {"site_and_mechanism": "the In adatom takes a top Ga atom's place, and pushes it out onto the surface"}, "outcome": "Two saddles were found on the path.", "values": [{"quantity": "barrier", "definition": "The energy of saddle 2 less that of the surface before the step. It's the path's largest rise from a minimum to a later saddle.", "eV": {"r²SCAN+rVV10": 1.5, "HSE06-D3(BJ)": 1.55, "rev-vdW-DF2": 1.3, "RPBE": 1.44}, "agreement": "The slab's 3 methods with dispersion span 0.25 eV, or 17% of r²SCAN+rVV10's value.", "zero_point_term_to_add_eV": {"r²SCAN+rVV10": -0.02}}, {"quantity": "reverse barrier", "definition": "The energy of saddle 2 less that of the path's end. It's the largest such rise on the way back from the path's end.", "eV": {"r²SCAN+rVV10": 1.01, "HSE06-D3(BJ)": 1.08, "rev-vdW-DF2": 0.86, "RPBE": 0.89}, "agreement": "The slab's 3 methods with dispersion span 0.22 eV, or 22% of r²SCAN+rVV10's value.", "zero_point_term_to_add_eV": {"r²SCAN+rVV10": -0.01}}, {"quantity": "reaction energy", "definition": "The energy of the path's end less that of the surface before the step. It's negative where the step releases energy. The product is the minimum in which this path ends, and may not be the lowest.", "eV": {"r²SCAN+rVV10": 0.48, "HSE06-D3(BJ)": 0.48, "rev-vdW-DF2": 0.44, "RPBE": 0.55}, "agreement": "The slab's 3 methods with dispersion agree on the sign, and span 0.04 eV, or 8% of r²SCAN+rVV10's value. RPBE, without dispersion, has the same sign as r²SCAN+rVV10.", "zero_point_term_to_add_eV": {"r²SCAN+rVV10": 0.0}}, {"quantity": "reaction energy to the lowest product found", "definition": "The same equation's energy, to the lowest product found, which DFT relaxed from a form that this or a like step had reached. This case's series take this value. In it Ga5 is bonded to Ga12, As3 and As1; In73 is bonded to As2, As17 and As3.", "eV": {"r²SCAN+rVV10": 0.43, "HSE06-D3(BJ)": 0.39, "rev-vdW-DF2": 0.4, "RPBE": 0.46}, "agreement": "The slab's 3 methods with dispersion agree on the sign, and span 0.04 eV, or 9% of r²SCAN+rVV10's value. RPBE, without dispersion, has the same sign as r²SCAN+rVV10."}], "rate_constants": {"about": "log₁₀ of rates in s⁻¹ over one saddle at one site, by harmonic transition-state theory. Each takes its method's energies, and r²SCAN+rVV10's quantum vibrations of the atoms that the zero-point terms cover, with those under 50 cm⁻¹ raised to that. The spread is that of the methods with dispersion. It isn't the whole error, since tunnelling, other paths, anharmonic motion and the other atoms' entropy are left out. None is given where a barrier is too low for the theory, or from a molecule that the method binds by under 3kT. They haven't been checked against measurements, and aren't rates of growth or etching.", "tables": [{"of": "From the surface before the step over saddle 2.", "rates": [{"celsius": 400, "log10_per_second": {"r²SCAN+rVV10": 1.8, "HSE06-D3(BJ)": 1.3, "rev-vdW-DF2": 3.2, "RPBE": 2.2}, "spread_in_decades": 1.9}, {"celsius": 550, "log10_per_second": {"r²SCAN+rVV10": 3.8, "HSE06-D3(BJ)": 3.4, "rev-vdW-DF2": 5.0, "RPBE": 4.2}, "spread_in_decades": 1.6}, {"celsius": 700, "log10_per_second": {"r²SCAN+rVV10": 5.2, "HSE06-D3(BJ)": 4.9, "rev-vdW-DF2": 6.2, "RPBE": 5.5}, "spread_in_decades": 1.3}]}, {"of": "Backwards from the path's end over saddle 2.", "rates": [{"celsius": 400, "log10_per_second": {"r²SCAN+rVV10": 5.2, "HSE06-D3(BJ)": 4.7, "rev-vdW-DF2": 6.4, "RPBE": 6.1}, "spread_in_decades": 1.7}, {"celsius": 550, "log10_per_second": {"r²SCAN+rVV10": 6.6, "HSE06-D3(BJ)": 6.2, "rev-vdW-DF2": 7.5, "RPBE": 7.4}, "spread_in_decades": 1.3}, {"celsius": 700, "log10_per_second": {"r²SCAN+rVV10": 7.5, "HSE06-D3(BJ)": 7.2, "rev-vdW-DF2": 8.4, "RPBE": 8.2}, "spread_in_decades": 1.2}]}]}, "notes": ["HSE06-D3(BJ)'s values are less sure, since the program warned of the surface before the step (dispersion reference change)."], "states": {"about": "All of these are r²SCAN+rVV10's, unless a key names another method. An atom's number is its place in the cell, and a bonded neighbour is any atom within about 1.3 times the sum of the covalent radii, which at a saddle can be a mere contact. Energies count from the surface before the step, with any arriving gas far away. An imaginary wavenumber is from DFT's curvature along a direction that the optimiser's model gave, so its size is a lower limit. Atoms' moments are Hirshfeld's. A slab's gap and edges are those of the whole thin slab at its k-points, surface states and underside included, so they aren't the material's own. Those points omit Γ, so they can overstate even the slab's gap, and serve only to compare states. The dipole is the whole cell's, and is positive where its positive end is on top.", "in_order": [{"state": "the surface before the step", "is": "a minimum", "energy_eV": 0.0, "bonded_neighbours_Å": {"In73": "Ga12 2.86, As3 3.09, As1 3.09", "Ga12": "As24 2.46, As7 2.47, As9 2.47, In73 2.86"}, "bader_charges_e": {"In73": 0.41, "Ga12": 0.47}, "moments_muB": {"cell": 1.0, "In73": 0.4, "Ga12": 0.23}, "gap_eV": {"r²SCAN+rVV10": 0.8, "HSE06-D3(BJ)": 1.01}, "band_edges_from_the_vacuum_eV": {"r²SCAN+rVV10": {"highest_filled": -4.46, "lowest_empty": -3.66}, "HSE06-D3(BJ)": {"highest_filled": -4.5, "lowest_empty": -3.49}}, "dipole_e_Å": 0.05}, {"state": "the path's start", "is": "a minimum", "energy_eV": 0.0}, {"state": "saddle 1", "is": "a saddle", "energy_eV": 0.15, "imaginary_wavenumber_per_cm": 22, "bonded_neighbours_Å": {"In73": "Ga12 2.85, As3 3.01", "Ga12": "As24 2.45, As7 2.45, As9 2.49, In73 2.85"}, "bader_charges_e": {"In73": 0.4, "Ga12": 0.47}, "moments_muB": {"cell": 1.0, "In73": 0.4, "Ga12": 0.25}, "gap_eV": {"r²SCAN+rVV10": 0.77, "HSE06-D3(BJ)": 1.01}, "dipole_e_Å": 0.06, "other_bonds_since_the_reactants": "As1–In73 parted"}, {"state": "intermediate 1", "is": "a minimum", "energy_eV": 0.07, "other_bonds_since_the_reactants": "As9–In73 formed, and As1–In73 parted"}, {"state": "saddle 2", "is": "a saddle", "energy_eV": 1.5, "imaginary_wavenumber_per_cm": 35, "bonded_neighbours_Å": {"In73": "Ga12 2.63, As9 2.72, As24 3.02", "Ga12": "As7 2.53, As24 2.73, In73 2.63"}, "bader_charges_e": {"In73": 0.51, "Ga12": 0.37}, "moments_muB": {"cell": 1.0, "Ga12": 0.21, "As7": 0.2, "As9": 0.19}, "gap_eV": {"r²SCAN+rVV10": 0.5, "HSE06-D3(BJ)": 0.73}, "dipole_e_Å": -0.02, "other_bonds_since_the_reactants": "As9–In73 and As24–In73 formed, and As1–In73 and As9–Ga12 parted"}, {"state": "the path's end", "is": "a minimum", "energy_eV": 0.48, "bonded_neighbours_Å": {"In73": "As9 2.60, As7 2.62, As24 2.64, Ga12 2.97", "Ga12": "As1 2.77, Ga10 2.78, In73 2.97"}, "bader_charges_e": {"In73": 0.62, "Ga12": 0.28}, "moments_muB": {"cell": 1.0, "Ga12": 0.27, "In73": 0.19, "Ga10": 0.15}, "gap_eV": {"r²SCAN+rVV10": 0.7, "HSE06-D3(BJ)": 0.94}, "dipole_e_Å": 0.01, "other_bonds_since_the_reactants": "As1–Ga12, As7–In73, As9–In73, Ga10–Ga12 and As24–In73 formed, and As1–In73, As3–In73, As7–Ga12, As9–Ga12 and Ga12–As24 parted"}]}, "structures": {"about": "Positions in Å of the reacting groups and the atoms that hold them, with the vacuum along +z. The slab is periodic in its plane, so two bonded atoms may be printed a cell apart. The minima and saddles are r²SCAN+rVV10's.", "the path's start": "As1 11.94 12.46 15.42; As3 8.03 12.46 15.42; As7 11.96 6.84 15.53; As9 8.01 6.84 15.53; Ga10 13.96 7.97 14.85; Ga12 9.98 8.28 15.19; As24 9.98 9.76 13.22; In73 9.98 10.58 16.91", "saddle 1": "As1 11.98 12.42 15.48; As3 8.02 12.47 15.37; As7 11.96 6.83 15.53; As9 7.99 6.83 15.52; Ga10 13.96 7.98 14.85; Ga12 10.00 8.25 15.14; As24 9.99 9.77 13.23; In73 8.76 10.04 16.98", "saddle 2": "As1 12.00 12.40 15.42; As3 7.98 12.39 15.44; As7 11.99 6.83 15.53; As9 7.78 6.71 15.58; Ga10 14.00 7.92 14.82; Ga12 11.42 9.30 15.60; As24 10.01 9.75 13.31; In73 8.83 9.19 16.02", "the path's end": "As1 12.00 12.49 15.36; As3 7.97 12.41 15.50; As7 12.12 6.60 15.53; As9 7.87 6.72 15.60; Ga10 13.95 8.11 15.06; Ga12 12.19 9.88 16.28; As24 9.99 9.84 13.22; In73 10.03 8.14 15.24"}, "notes_on_the_results": {"doubts": ["The program warned of the lowest product in HSE06-D3(BJ) (dispersion reference change)."]}, "run_times": ["relaxations with the learned potential PET-MAD and D3(BJ), 6 runs (73 atoms): 30 to 68 s each on 8 vCPUs (AMD EPYC).", "r²SCAN+rVV10 relaxation in our DFT code, with the learned potential PET-MAD choosing the steps, 9 runs (73 atoms): 201 to 873 s each on 16 vCPUs (AMD EPYC, AMD EPYC 9755, Intel Xeon).", "r²SCAN+rVV10 single point in our DFT code, with a search for lower electronic states, 21 runs (73 atoms): 149 to 1,511 s each on 16 vCPUs (AMD EPYC, AMD EPYC 9755, Intel Xeon).", "search for the step's paths with the learned potential PET-MAD and D3(BJ), 2 runs (73 atoms): 1,448 to 2,638 s each on 16 vCPUs (AMD EPYC).", "r²SCAN+rVV10 search for saddles and their ends in our DFT code, with the learned potential PET-MAD choosing the steps, 2 runs (73 atoms): 7,177 to 17,615 s each on 16 vCPUs (AMD EPYC).", "rev-vdW-DF2 single point in our DFT code, with a search for lower electronic states, 4 runs (73 atoms): 172 to 568 s each on 16 vCPUs (AMD EPYC, AMD EPYC 9755, Intel Xeon).", "RPBE single point in our DFT code, with a search for lower electronic states, 4 runs (73 atoms): 157 to 289 s each on 16 vCPUs (AMD EPYC, AMD EPYC 9755, Intel Xeon 6975P-C).", "HSE06-D3(BJ) single point in our DFT code, with a search for lower electronic states, 3 runs (73 atoms): 22 s each on one H100.", "HSE06-D3(BJ) single point in our DFT code, with a search for lower electronic states (73 atoms): 28 s on one H200.", "rev-vdW-DF2 single points on 3 structures in our DFT code, with a search for lower electronic states (73 atoms): 408 s on 16 vCPUs (AMD EPYC).", "RPBE single points on 3 structures in our DFT code, with a search for lower electronic states (73 atoms): 687 s on 16 vCPUs (Intel Xeon 6975P-C).", "HSE06-D3(BJ) single points on 3 structures in our DFT code, with a search for lower electronic states (73 atoms): 2,627 s on 32 vCPUs (Intel Xeon).", "r²SCAN+rVV10 force constants by finite differences in our DFT code, 9 runs (73 atoms): 927 to 4,248 s each on 16 vCPUs (AMD EPYC, Intel Xeon).", "rev-vdW-DF2 single points on 4 structures in our DFT code, with a search for lower electronic states (73 atoms): 1,057 s on 16 vCPUs (Intel Xeon).", "RPBE single points on 4 structures in our DFT code, with a search for lower electronic states (73 atoms): 409 s on 16 vCPUs (AMD EPYC).", "HSE06-D3(BJ) single points on 4 structures in our DFT code, with a search for lower electronic states (73 atoms): 92 s on one H100."]}